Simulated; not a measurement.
{"formula": "ThRhSb", "space_group": "F-43m", "property": "piezoelectric response", "method": {"name": "r²SCAN+rVV10, from the Berry phases and stresses of strained cells, the Born charges and the vibrations at Γ, at 0 K, with the response to a field in r²SCAN", "program": "dft", "known_error": "In our tests of r²SCAN on three crystals like wurtzite, d₃₃ was 2 to 20% from the measured one, and a soft crystal's coefficients, or those whose electrons' and atoms' parts largely cancel, can be much further off."}, "notes": ["The coefficients are the independent ones of one domain, in Voigt's notation, with x along a and y in the plane of a and b. e is for a held strain, and d for a free crystal. Both change sign in the inverted crystal.", "The values leave out spin–orbit coupling.", "The remaining notes are on the crystal's structure and ground state.", "Without spin–orbit coupling, a narrow gap in r²SCAN+rVV10 of a compound of Sb, Te, Hg or Tl can be too wide as well as too narrow."], "caution": "Some of these results are doubtful; see the notes after them.", "structure": {"cell": {"a": 6.679}, "sites": [["Th", "4a", 0, 0, 0], ["Rh", "4c", 0.25, 0.25, 0.25], ["Sb", "4b", 0.5, 0.5, 0.5]], "relaxed_in": "r²SCAN+rVV10", "starting_structure": "a calculated one from the Materials Project"}, "values": {"largest_longitudinal_e_C_per_m2": 0.3, "largest_longitudinal_d_pC_per_N": 4.0, "largest_shear_d_pC_per_N": 6.9, "size_of_hydrostatic_d_pC_per_N": 0.0, "largest_longitudinal_g_mV_m_per_N": 17.6, "largest_thickness_coupling_k2_percent": 0.2, "largest_shear_thickness_coupling_k2_percent": 0.8, "largest_clamped_film_e31f_C_per_m2": 0.38, "largest_harvesting_figure_GPa": 0.63, "e_C_per_m2": {"e14": 0.26}, "d_pC_per_N": {"d14": 6.9}, "elastic_constants_GPa": {"C11": 217, "C12": 78.1, "C44": 37.8}}, "ground_state": {"method": "r²SCAN+rVV10", "program": "dft", "energy_above_hull_meV_per_atom": 0, "magnetic_order": "none"}, "notes_on_the_results": {"notes": ["The longitudinal e is largest in size along [111], at +0.30 C/m². Of that, −0.23 comes from the electrons with the atoms held, and +0.53 from the atoms' shifts, to which the vibration at 152 cm⁻¹ (51% Sb and 44% Th, by kinetic energy) gives +0.29.", "A plate's most nearly longitudinal thickness vibration has a coupling k² of up to 0.2%, with the plate's normal along [111]. Along it, the static permittivity with the cell held is 25.3, and the stiffness against stretching is 175 GPa. A shear thickness vibration's k² is up to 0.8%, with the normal along [110]. Its motion is along (x, y, z) = (0.00, 0.00, 1.00), with an e of 0.26 C/m² in size and a stiffness at zero field of 37.8 GPa. The static permittivity along that normal is 25.3.", "In a film that its substrate holds in the plane, the transverse coefficient e₃₁,f, which is the charge on its faces for a stretch in the plane, is up to 0.38 C/m² in size, with the film's normal along (x, y, z) = (0.42, 0.42, 0.81). With that normal, e₃₁,f is −0.38 C/m² for a stretch along (x, y, z) = (0.71, −0.71, 0.00), against −0.15 for one across that. Of the −0.38, +0.29 comes from the electrons with the atoms held, and −0.67 from the atoms' shifts, to which the vibration at 152 cm⁻¹ (51% Sb and 44% Th, by kinetic energy) gives −0.37. The harvesting figure e₃₁,f²/ε is up to 0.63 GPa, with the normal along (x, y, z) = (0.42, 0.42, 0.81), where the film's relative permittivity is 25.3.", "In size, the largest longitudinal d is 4.0 pC/N, along [111]. The largest voltage coefficient g of a plate with electrodes on its faces, which is d over the free crystal's permittivity, both along its normal, is 17.6 mV m/N, along [111]. The largest shear coefficient of any cut is 6.9 pC/N in size, with the field along [001], and the shear in the plane normal to the field. The crystal isn't polar, so an equal pressure on all sides gives no polarisation.", "A run warned that its k-mesh is coarse for the Berry phase, since the states at two neighbouring points overlap by only 0.76. So e and the figures that follow from it may be off, by an amount that we haven't tested."]}, "run_times": {"this_property": ["r²SCAN+rVV10 finite-difference Γ-point phonons with their ground state (3 atoms, 7×7×7 k-mesh): 23 s on 4 vCPUs (AMD EPYC).", "r²SCAN DFPT permittivity and Born charges with their ground state (3 atoms, 7×7×7 k-mesh, further k-points of its own for the field's response): 23 s on 4 vCPUs (AMD EPYC).", "r²SCAN+rVV10 single point with Berry-phase polarisation, 3 runs (3 atoms, 7×7×7 k-mesh): 7 to 10 s each on 4 vCPUs (AMD EPYC), summing to 26 s.", "Together these used 4.8 vCPU-minutes."]}}